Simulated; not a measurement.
{"formula": "Y3TeBr7", "space_group": "Cm", "property": "Bader charges", "method": {"name": "r²SCAN+rVV10, with Bader's analysis of the density", "program": "our DFT code", "known_error": "In our tests on over 100 crystals, our DFT code's and VASP's mean charges of an element differed by 0.01 e in the median, and by about 0.3 e at most, in perchlorates, where our DFT code's match a calculation with all the electrons."}, "notes": ["A Bader charge is not an oxidation state: in a salt it's usually smaller, and in an alloy it also counts how the atoms share the space.", "Our own script averages the atoms' charges, and gives any maximum of the density on a bond between two like atoms of a non-metal or metalloid to those atoms.", "The values leave out spin–orbit coupling.", "The remaining notes are on the crystal's structure and ground state.", "The gap of a halide in r²SCAN+rVV10 is typically 25 to 35% too narrow, by our tests.", "With spin–orbit coupling a gap in r²SCAN+rVV10 is usually too narrow, so it needn't be nearer the real one than the gap without."], "values": {"mean_charges_e": {"Y": 2.03, "Te": -1.11, "Br": -0.71}, "mean_basin_volumes_Å3": {"Y": 15.1, "Te": 48.3, "Br": 40.4}}, "structure": {"cell": {"a": 12.854, "b": 8.277, "c": 9.551, "beta": 131.44}, "sites": [["Y", "2a", 0, 0, 0], ["Y", "4b", 0.2392, 0.2439, 0.489], ["Te", "2a", 0.3021, 0, 0.3258], ["Br", "2a", 0.1957, 0, 0.6502], ["Br", "2a", 0.7027, 0, 0.6682], ["Br", "2a", 0.7769, 0, 0.3357], ["Br", "4b", 0.0202, 0.2422, 0.815], ["Br", "4b", 0.4566, 0.2618, 0.1655]], "relaxed_in": "r²SCAN+rVV10", "starting_structure": "a calculated one from the Alexandria database"}, "ground_state": {"method": "r²SCAN+rVV10", "program": "our DFT code", "energy_above_hull_meV_per_atom": 31, "magnetic_order": "none"}, "run_times": {"this_property": ["Our DFT code, r²SCAN+rVV10 single point with Bader charges (11 atoms, 108 k-points): 19 s on 16 vCPUs (Intel Xeon)."]}}